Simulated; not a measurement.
{"formula": "MgCm2IrO6", "space_group": "P2_1/c", "property": "relaxed structure and formation energy", "method": {"name": "r²SCAN", "program": "dft", "known_error": "On compounds of Pa to Cm in our tests, with or without rVV10, it missed over 50 measured formation enthalpies by 0.07 to 0.08 eV per atom and 147 volumes by 2.2% on average."}, "notes": ["DFT took every step of the relaxation. No distortion of lower symmetry was looked for, except any that an order of spins or orbitals brings, so the crystal may be unstable against one.", "The values with spin–orbit coupling rest on a further run, with no atom moved and the spins started along c. All the others leave it out. With Pa to Cm we haven't tested the coupling's effect on the formation energy against measurement, and it can differ much between functionals and between programs.", "The hull is built from a list of measured and predicted phases of these elements, in the same method. Most of those were relaxed by a learned potential and then loosely by DFT, which in a few left the potential's cell as it was.", "In our tests the cohesive energies of 22 transition metals missed by 0.4 eV per atom on average, and a compound carries its elements' errors in proportion.", "In our tests the cohesive energies of Th to Cm missed by up to 1 eV per atom.", "The density takes Cm's mass number as 247.", "A label such as O1 counts that element's sites, in the structure's order.", "Our list of phases has no other structure of this formula, so none was compared.", "Nearly all the compounds of Cm from which the hull is built are copies of like elements' compounds, so a missing competing phase is likelier than usual.", "Curium has no stable isotope, so this crystal is radioactive.", "Without a U, r²SCAN can turn an insulating oxide or halide with moments into a metal.", "The magnetic orders were compared without spin–orbit coupling, which is strong on Ir, and can change which is lowest.", "r²SCAN can give a metal moments that are too large, or that the real one lacks, and can choose the wrong order."], "caution": "Some of these results are doubtful; see the notes after them.", "values": {"formation_energy_eV_per_atom": -2.65, "energy_above_hull_meV_per_atom": 3, "cohesive_energy_eV_per_atom": 5.99, "band_gap_eV": 0.0, "states_at_fermi_level_per_eV_per_atom": 0.15, "unenhanced_sommerfeld_coefficient_mJ_per_K2_per_mol_of_atoms": 0.35, "density_g_per_cm3": 11.15, "volume_Å3_per_atom": 12.01, "magnetic_order": "ferrimagnetic", "kind_of_order_is_decided_in_this_method": false, "net_moment_μB_per_formula_unit": 13.0, "formation_energy_with_spin_orbit_eV_per_atom": -2.65, "band_gap_with_spin_orbit_eV": 0.0, "states_at_fermi_level_with_spin_orbit_per_eV_per_atom": 0.18, "dimensions_of_bonding": 3, "is_polar": false, "nearest_neighbours_Å": {"Ir–O": 2.0, "Mg–O": 2.04, "Cm–O": 2.33}, "neighbours": {"Mg": "6 O (2 at 2.04, 2 at 2.05 and 2 at 2.09 Å) [MgO₆ octahedron]", "Cm": "8 O at 2.33 to 2.73 Å [1 more O at 3.20 Å]", "Ir": "6 O (2 at 2.00, 2 at 2.02 and 2 at 2.06 Å) [IrO₆ octahedron]", "O1": "1 Ir at 2.00 Å, 1 Mg at 2.04 Å and 2 Cm at 2.33 and 2.41 Å", "O2": "1 Mg at 2.05 Å, 1 Ir at 2.06 Å and 3 Cm (1 at 2.35, 1 at 2.55 and 1 at 2.72 Å)", "O3": "1 Ir at 2.02 Å, 1 Mg at 2.09 Å and 3 Cm (1 at 2.37, 1 at 2.56 and 1 at 2.73 Å)"}, "shortest_distances_of_other_pairs_Å": {"Mg–Cm": 3.15, "Cm–Ir": 3.17, "Cm–Cm": 3.8, "Mg–Ir": 3.87}, "lowest_mixture_of_other_formulas": [{"formula": "Cm5Ir2O12", "space_group": "C2/m", "share_of_atoms": 0.76, "formation_energy_eV_per_atom": -2.67, "structure_is_by_analogy": true}, {"formula": "MgO", "space_group": "Fm-3m", "share_of_atoms": 0.2, "formation_energy_eV_per_atom": -2.973, "structure_is_from": "the Materials Project"}, {"formula": "IrO2", "space_group": "P4_2/mnm", "share_of_atoms": 0.03, "formation_energy_eV_per_atom": -0.949, "structure_is_from": "the Materials Project"}, {"formula": "Ir", "share_of_atoms": 0.01}], "energy_above_that_mixture_meV_per_atom": 3}, "structure": {"cell": {"a": 5.418, "b": 5.728, "c": 9.456, "beta": 125.07}, "sites": [["Mg", "2a", 0, 0, 0], ["Cm", "4e", 0.2675, 0.065, 0.7481], ["Ir", "2d", 0.5, 0, 0.5], ["O", "4e", 0.1511, 0.0303, 0.2527], ["O", "4e", 0.2492, 0.7019, 0.0535], ["O", "4e", 0.3637, 0.2047, 0.0526]], "relaxed_in": "r²SCAN", "before_relaxation": {"source": "a guess, made by putting other elements into another crystal's structure, with its cell estimated from like compounds, by learned potentials and a fit to DFT's volumes", "space_group": "P2_1/c", "cell": {"a": 5.472, "b": 5.592, "c": 9.518, "beta": 124.88}, "sites": [["Mg", "2a", 0, 0, 0], ["Cm", "4e", 0.2638, 0.0579, 0.7494], ["Ir", "2d", 0.5, 0, 0.5], ["O", "4e", 0.1565, 0.029, 0.252], ["O", "4e", 0.2511, 0.7015, 0.0498], ["O", "4e", 0.3542, 0.205, 0.0503]]}}, "notes_on_the_results": {"notes": ["The states at the Fermi level are averaged over about 0.1 eV. Its bands overlap so little that this average may be what gives it most of them, so they and the Sommerfeld coefficient are only rough.", "Through its 6 O, Mg shares faces with 2 Cm, edges with 4 Cm, and corners with 2 Cm and 6 Ir. Through its 8 O, Cm shares faces with 1 Mg and 1 Ir, edges with 2 Mg, 4 Cm and 2 Ir, and corners with 1 Mg, 6 Cm and 1 Ir. Through its 6 O, Ir shares faces with 2 Cm, edges with 4 Cm, and corners with 6 Mg and 2 Cm.", "The formation energy is relative to hcp Mg, antiferromagnetic distorted double hcp Cm, fcc Ir and O₂ molecules.", "The relaxed crystal is itself among the listed phases, one built by analogy with a form of Nd₂MgIrO₆.", "The magnetic order is undecided, since the lowest states are too close to rank with confidence.", "The gap depends on the order: in r²SCAN and on the same k-points, another state, with opposed spins and no net moment, has a gap of 0.21 eV.", "Any gap is under 0.05 eV, as the valence and conduction bands touch or nearly do.", "With spin–orbit coupling any gap is at most 0.05 eV."]}, "run_times": {"relaxation_and_ground_state": ["r²SCAN single point (20 atoms, 36 k-points, spin-polarised): 2.0 min on 4 vCPUs (Intel Xeon).", "r²SCAN single point, 23 runs (spin-polarised): from 22 s (20 atoms, 72 k-points, light settings) to 3.5 min (40 atoms, 210 k-points) on 16 vCPUs (Intel Xeon), summing to 21 min.", "r²SCAN relaxation, 2 runs (spin-polarised): 2.7 min (40 atoms, 45 k-points, 5 steps) and 8.4 min (20 atoms, 160 k-points, 9 steps) on 16 vCPUs (Intel Xeon).", "r²SCAN single point with band energies, 4 runs (20 atoms, 420 k-points, spin-polarised): from 2.0 min (bands at 23 k-points) to 4.2 min (bands at 272 k-points) on 16 vCPUs, summing to 11 min.", "r²SCAN single point with density of states (20 atoms, 72 k-points, 576-point k-mesh for the density of states, spin-polarised): 69 s on 16 vCPUs (Intel Xeon).", "r²SCAN+SOC single point with density of states (20 atoms, 72 k-points, 576-point k-mesh for the density of states): 11 min on 16 vCPUs (Intel Xeon).", "r²SCAN+SOC single point with band energies (20 atoms, 72 k-points, bands at 18 k-points): 3.8 min on 16 vCPUs (AMD EPYC).", "Together these used 16 vCPU-hours."]}}